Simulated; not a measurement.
{"material": "Fd-3m YRh₂(110) on Pm-3m RuAl(110)", "family": "joints between two conductors", "design": {"substrate": "RuAl", "film": "YRh2", "fit": 1}, "method": "One abrupt interface between two stoichiometric slabs in vacuum, at 0 K, with the film strained to the substrate. Indices are on the axes of each space group's standard setting. Each crystal was relaxed beforehand in r²SCAN+rVV10 in VASP. The learned potential PET-MAD ranked its faces and endings, and with D3 chose the arrangement, and but for magnetic metals and some other magnets set the film's thinning and inner displacements and each slab's far face, which DFT holds as they are. r²SCAN+rVV10 in our DFT code (PAW, 480 eV, dipole correction) relaxed up to 6 Å on each side of the interface, and the same atoms of each slab alone, for up to three pairs of endings. The values are those of the pair with the highest work of separation less the cost of its two cuts, which is the potential's less what the bare slabs gain in DFT.", "check_against_measurements": {"summary": "The works were compared with published values for 30 pairs. The 6 pairs of solid elements, whose values rest on estimated surface energies, were 0.27 J/m² off (root mean square), but the 24 of a metal on a carbide, nitride or boride, mostly measured as liquid drops and then raised by 28% (the median by which the solid metals' calculated surface energies exceed their liquids' measured surface tensions), were 1.3 J/m² too high on average, and their differences hardly beat predicting none (1.15 against 1.26 J/m²). The work functions of 41 faces, nearly all of elements, were 0.31 eV off, and 0.11 eV too low on average. Works between other compounds, and the distance, are unchecked. About a fifth of the library was added after this comparison: most of its magnets, ordered alloys and semimetals, every crystal of over 24 atoms, and those with Pr, Nd or a noble gas.", "properties": {"work of separation": {"bar": "missed, with an error in a change of 1.18 J/m², against a bar of 0.45 and 1.44 for predicting no change", "least_change_taken_as_resolved": "1.45 J/m²"}, "contact potential": {"bar": "missed, with an error in a change of 0.41 eV, against a bar of 0.30 and 0.82 for predicting no change", "least_change_taken_as_resolved": "0.45 eV"}}}, "warnings": ["Nothing tests how far the two crystals would react in time, or whether this interface could be grown. Other faces, endings or oxygen contents can give very different values."], "substrate": {"formula": "RuAl", "space_group": "Pm-3m", "lattice_lengths_A": [2.979, 2.979, 2.979], "face": "(110)", "cells_in_the_ending": 1, "outer_planes_before_relaxing": "RuAl, RuAl at 2.1 Å", "on_the_relaxed_bare_face": "each element's outermost atom lies at a depth of 0.0 Å for Ru and 0.0 Å for Al", "bare_work_function_eV": 4.83}, "film": {"formula": "YRh2", "space_group": "Fd-3m", "lattice_lengths_A": [7.482, 7.482, 7.482], "face": "(110)", "cells_in_the_ending": 1, "outer_planes_before_relaxing": "Rh₂, Y₂Rh₂ at 1.3 Å, Rh₂ at 2.6 Å", "on_the_relaxed_bare_face": "each element's outermost atom lies at a depth of 0.0 Å for Rh and 1.0 Å for Y", "note": "The lattice lengths are the unstrained crystal's, and the bare levels the strained film's.", "bare_work_function_eV": 4.18}, "fit": "1 cell of YRh₂(110) on 3 of RuAl(110), with [1-10] along [1-11], in 37.6 Å² and 66 atoms; the film is strained by −2.5% and −2.5% in the plane and +2.6% along its normal", "values": {"work_of_separation_J_per_m2": 4.0, "shortest_distance_across_A": 2.36, "contact_potential_eV": -0.65}, "standard_errors": {}, "definitions": {"work_of_separation_J_per_m2": "The energy to part the interface into two relaxed slabs, with the film still strained.", "shortest_distance_across_A": "The shortest distance between an atom of the substrate and one of the film.", "contact_potential_eV": "The film's work function less the substrate's, on the bare faces that join."}, "search": ["the learned potential PET-MAD, with D3's dispersion, relaxed 30 placings of 3 pairs of endings, and has a work of separation of 4.25 J/m² for this one", "RuAl ends, before relaxing and in one cell of its face, in RuAl, RuAl at 2.1 Å", "YRh₂ ends, before relaxing and in one cell of its face, in Rh₂, Y₂Rh₂ at 1.3 Å, Rh₂ at 2.6 Å"], "other_endings": ["in the same DFT with YRh₂ ending in Rh, Y₂Rh₂ at 1.3 Å, Rh₂ at 2.6 Å (the cut goes through a plane of Rh₂, and leaves it partly filled, with Rh), which ranks 0.14 J/m² behind: contact potential −0.80 eV and work of separation 3.82 J/m², with a bare work function of 4.03 eV for YRh₂ and Rh–Al nearest across (its joined cell's furthest atom, of Rh, moved 0.70 Å)", "in the same DFT with YRh₂ ending in Y₂Rh₂, Rh₂ at 1.3 Å, Y₂Rh₂ at 2.6 Å, which ranks 0.24 J/m² behind: contact potential −1.15 eV and work of separation 3.76 J/m², with a bare work function of 3.68 eV for YRh₂ and Rh–Al nearest across (its joined cell's furthest atom, of Y, moved 0.18 Å)"], "bonding": "shortest distance across 2.36 Å (Rh–Al, the film's atom first); contacts within 1.17 times their covalent radii and 0.7 Å of both atoms' shortest: Rh–Al 15.9 per nm² at 2.36–2.85 Å, Rh–Ru 21.3 per nm² at 2.71–3.08 Å, Y–Ru 10.6 per nm² at 3.05–3.17 Å", "structure": {"cell_A": [[2.979, 4.212, 0.0], [-5.957, 4.212, 0.0], [0.0, 0.0, 38.4]], "symbols": "Ru Al Ru Al Ru Al Ru Al Ru Al Ru Al Ru Al Ru Al Ru Al Ru Al Ru Al Ru Al Ru Al Ru Al Ru Al Ru Al Ru Al Ru Al Y Y Rh Rh Rh Rh Y Y Rh Rh Rh Rh Y Y Rh Rh Rh Rh Y Y Rh Rh Rh Rh Y Y Rh Rh Rh Rh", "substrate_atoms": 36, "positions_from_the_learned_potential_A": [[-2.98, 6.32, 7.17], [-1.49, 4.21, 7.21], [-2.98, 4.21, 9.28], [-1.49, 6.31, 9.25], [-2.98, 6.32, 11.35], [-1.49, 4.21, 11.36], [-2.98, 4.21, 13.47], [-1.49, 6.32, 13.45], [-2.98, 6.33, 15.54], [-1.48, 4.22, 15.58], [-2.98, 4.21, 17.68], [-1.49, 6.32, 17.58], [0.0, 2.1, 7.17], [-4.46, 4.21, 7.21], [-2.98, 8.42, 9.28], [-4.47, 6.31, 9.25], [0.0, 2.1, 11.35], [-4.47, 4.21, 11.36], [-5.96, 4.21, 13.46], [-4.46, 6.32, 13.43], [-0.0, 2.11, 15.49], [-4.47, 4.2, 15.58], [2.91, 4.19, 17.78], [1.36, 2.06, 17.51], [0.0, 6.32, 7.17], [1.49, 4.21, 7.21], [0.0, 4.21, 9.28], [-1.49, 2.1, 9.25], [0.0, 6.32, 11.35], [1.49, 4.21, 11.36], [-0.0, 4.21, 13.46], [-1.5, 2.1, 13.43], [0.0, 6.31, 15.54], [1.49, 4.21, 15.59], [0.07, 4.23, 17.78], [-1.37, 2.15, 17.51], [-1.35, 4.65, 31.22], [-4.59, 3.78, 31.23], [0.01, 2.11, 31.2], [1.5, 4.21, 31.2], [-2.24, 2.11, 30.01], [-3.71, 6.31, 30.01], [0.01, 0.52, 28.55], [-0.0, 3.69, 28.55], [-1.48, 6.32, 28.66], [-2.97, 4.21, 28.66], [-3.71, 6.31, 27.29], [-2.24, 2.11, 27.29], [-1.47, 4.73, 25.91], [-4.48, 3.7, 25.91], [0.0, 2.11, 25.91], [1.49, 4.21, 25.91], [-2.23, 2.1, 24.55], [-3.72, 6.32, 24.55], [0.01, 0.51, 23.23], [-0.01, 3.71, 23.22], [-1.49, 6.32, 23.09], [-2.98, 4.21, 23.13], [-3.9, 6.44, 21.9], [-2.05, 1.99, 21.9], [-1.39, 4.53, 20.47], [-4.57, 3.89, 20.48], [-0.0, 2.11, 19.88], [1.49, 4.21, 20.2], [-2.73, 2.2, 19.44], [-3.23, 6.23, 19.44]], "relaxed_positions_A": [[-2.98, 6.32, 7.17], [-1.49, 4.21, 7.21], [-2.98, 4.21, 9.28], [-1.49, 6.31, 9.25], [-2.98, 6.32, 11.35], [-1.49, 4.21, 11.36], [-2.98, 4.21, 13.5], [-1.49, 6.32, 13.45], [-2.98, 6.33, 15.55], [-1.48, 4.22, 15.62], [-2.98, 4.21, 17.73], [-1.49, 6.32, 17.61], [0.0, 2.1, 7.17], [-4.46, 4.21, 7.21], [-2.98, 8.42, 9.28], [-4.47, 6.31, 9.25], [0.0, 2.1, 11.35], [-4.47, 4.21, 11.36], [-5.96, 4.21, 13.48], [-4.46, 6.31, 13.43], [0.0, 2.11, 15.5], [-4.47, 4.2, 15.62], [2.92, 4.19, 17.79], [1.37, 2.06, 17.52], [0.0, 6.32, 7.17], [1.49, 4.21, 7.21], [0.0, 4.21, 9.28], [-1.49, 2.1, 9.25], [0.0, 6.32, 11.35], [1.49, 4.21, 11.36], [0.0, 4.21, 13.48], [-1.5, 2.11, 13.43], [0.0, 6.31, 15.55], [1.49, 4.21, 15.62], [0.06, 4.23, 17.79], [-1.37, 2.15, 17.52], [-1.36, 4.65, 31.28], [-4.59, 3.78, 31.28], [0.0, 2.11, 31.25], [1.49, 4.21, 31.25], [-2.24, 2.11, 30.07], [-3.71, 6.31, 30.07], [0.01, 0.52, 28.6], [-0.01, 3.69, 28.6], [-1.49, 6.32, 28.71], [-2.98, 4.21, 28.71], [-3.72, 6.31, 27.35], [-2.24, 2.11, 27.34], [-1.47, 4.73, 25.97], [-4.48, 3.7, 25.97], [0.0, 2.11, 25.96], [1.49, 4.21, 25.97], [-2.23, 2.11, 24.61], [-3.72, 6.32, 24.61], [0.02, 0.51, 23.24], [-0.02, 3.7, 23.24], [-1.49, 6.32, 23.17], [-2.98, 4.21, 23.19], [-3.85, 6.39, 21.96], [-2.1, 2.03, 21.96], [-1.39, 4.53, 20.45], [-4.57, 3.89, 20.45], [0.0, 2.11, 20.01], [1.49, 4.21, 20.36], [-2.7, 2.16, 19.47], [-3.26, 6.27, 19.47]], "largest_force_eV_per_A": 0.043}, "run_times": ["structure search with the learned potential PET-MAD and D3 (66 atoms): 140 s on 16 vCPUs (AMD EPYC).", "r²SCAN+rVV10 relaxation of a slab in our DFT code, 7 runs (30 to 66 atoms): 45 to 139 s each on 16 vCPUs (AMD EPYC, Intel Xeon).", "r²SCAN+rVV10 single point of a slab in our DFT code, 7 runs (30 to 66 atoms): 32 to 278 s each on 16 vCPUs (AMD EPYC, Intel Xeon)."]}